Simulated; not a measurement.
{"formula": "Hf2V3Ge4", "space_group": "P2_1/c", "property": "orbital make-up of the electronic states", "method": {"name": "r²SCAN, with Löwdin's projections of the states", "program": "our DFT code", "known_error": "In our tests on 61 crystals, our DFT code and VASP agreed within 0.05 eV on a centre and 1 point on a share nine times in ten, but another choice of orbitals often changes a share by 10 to 60% of itself, and typically moves a centre by 0.1 eV, or by 0.3 for an early metal's d and 0.7 for a metal's p."}, "notes": ["Our DFT code projects the states on free atoms' orbitals, made orthogonal by Löwdin's method, and our own script averages over energy, so counts and shares are approximate.", "A shell's centre is the mean energy of the middle 80% of its filled states, over all its element's atoms, and its marks are the means around their 10% and 90% points. Its count includes its share of the bonds, so a formally empty shell has one too.", "Energies are from the Fermi level, and states are counted down to −17 eV. A shell may have gaps between its marks, so its centre is a mean and needn't be a level. Weight in a distant band can pull a mark far out, and the centre too.", "Densities of states are of both spins, and are converged to about 5%, except beside narrow peaks and in dips. Those at the Fermi level are averaged over about 0.1 eV, so beside a steep edge they take in its tail.", "The rest of the states lies in shells that aren't named, such as most elements' outer s, or in no orbital, as between the atoms. Most metals' empty p shells aren't projected on, so their neighbours' counts and shares take in part of that weight.", "These states are calculated without spin–orbit coupling, which would split Hf 5d."], "structure": {"cell": {"a": 6.704, "b": 6.707, "c": 6.611, "beta": 109.93}, "sites": [["Hf", "4e", 0.3123, 0.1715, 0.4467], ["V", "2a", 0, 0, 0], ["V", "4e", 0.2494, 0.6665, 0.2537], ["Ge", "4e", 0.001, 0.1339, 0.636], ["Ge", "4e", 0.4159, 0.5428, 0.6488]], "relaxed_in": "r²SCAN", "starting_structure": "a calculated one from the Alexandria database"}, "values": {"filled_shells": {"Hf 5d": {"electrons_per_atom": 3.2, "centre_eV": -3.03, "lower_mark_eV": -8.0, "upper_mark_eV": -0.9}, "V 3d": {"electrons_per_atom": 4.0, "centre_eV": -2.04, "lower_mark_eV": -5.0, "upper_mark_eV": -0.6}, "Ge 4s": {"electrons_per_atom": 1.3, "centre_eV": -9.86, "lower_mark_eV": -11.8, "upper_mark_eV": -6.5}, "Ge 4p": {"electrons_per_atom": 3.0, "centre_eV": -3.96, "lower_mark_eV": -7.1, "upper_mark_eV": -2.1}}, "states_at_the_fermi_level_per_eV_per_atom": 0.51, "mean_states_per_eV_per_atom_in_ranges_from_the_fermi_level": {"−1.5 to 0 eV": 0.53, "−0.3 to 0 eV": 0.36, "0 to 0.3 eV": 0.67, "0 to 1.5 eV": 0.95}, "shares_at_the_fermi_level_percent": {"V 3d": 74, "Hf 5d": 16, "Ge 4p": 7, "the rest": 3}, "states_at_the_fermi_level_per_eV_per_atom_of_its_element": {"Hf 5d": 0.36, "V 3d": 1.13, "Ge 4s": 0.005, "Ge 4p": 0.076}}, "ground_state": {"method": "r²SCAN", "program": "our DFT code", "energy_above_hull_meV_per_atom": 0, "magnetic_order": "none"}, "notes_on_the_results": {"notes": ["Within 1.5 eV of the Fermi level the density of states, per eV and atom and averaged over about 0.1 eV, is highest (1.32) at +1.30 eV. Within 1.5 eV of the Fermi level it is lowest (0.18) at −0.35 eV."]}, "run_times": {"this_property": ["Our DFT code, r²SCAN single point with density of states (18 atoms, 6×6×6 k-mesh, 1,210-point k-mesh for the density of states): 2.0 min on 16 vCPUs (AMD EPYC)."]}}